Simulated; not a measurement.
{"formula": "SnGeSe2", "space_group": "Pmn2_1", "property": "lattice thermal conductivity", "of": {"temperature_K": 300}, "method": {"name": "the phonons' Boltzmann equation with three-phonon, four-phonon and isotope scattering, and wave-like tunnelling between branches, on forces from r²SCAN+rVV10", "program": "The DFT code, phono3py 4.13 and FourPhonon 1.3, with our own scripts for the force constants", "known_error": "In our test of r²SCAN+rVV10 near 300 K on 14 crystals of layers or chains, and none of molecules, it was typically a factor of 1.4 from the measured value, and mostly too high."}, "notes": ["Sn and Ge are ordered here on sites with like surroundings, over which a real sample may mix them at random. The conductivity is the ordered model's. Scattering by disorder is left out, so the disordered alloy's may be several times lower, above all where it mixes unlike masses.", "The conductivity is a mean over directions, for the perfect lattice as it is at 0 K, whether or not that survives to this temperature.", "The force constants were fitted to the forces in 178 randomly displaced supercells, with Born charges found by perturbation theory with r²SCAN.", "Across weak bonds the value is the least sure: in three layered crystals, other random supercells moved it by 11 to 24%, and the ratio of the best direction to the worst by up to 37%.", "The strongest bonds set the cubic forces' share, which says little of a loosely held atom.", "The carriers' medians are weighted by the heat that each mode carries, and that of the free path needn't be the product of the other two. These medians follow whichever modes still carry the heat, so more scattering can raise them.", "The carriers' speed along a direction is only its part that way, and the figures that name no direction are of the mean.", "Branches are counted from the lowest at each wavevector.", "The phonons' mesh has 1,275 wavevectors, and a listed mode's share of the heat is that of all its equivalent wavevectors together. The modes nearest Γ also stand for the longer waves that the mesh misses, so their shares, and those of the lowest frequencies, depend on the mesh.", "Tunnelling between branches is in the conductivity, and is left out of the shares of the heat and of the medians.", "An element's sites are numbered in the order in which the structure lists them.", "Wavevectors q are in the reciprocal axes of the conventional cell.", "The values leave out spin–orbit coupling."], "caution": "The crystal's structure or ground state is in some doubt; see the notes after the results.", "structure": {"cell": {"a": 3.957, "b": 11.177, "c": 4.582}, "sites": [["Sn", "2a", 0, 0.1385, 0], ["Ge", "2a", 0, 0.6231, 0.2657], ["Se", "2a", 0, 0.4015, 0.4047], ["Se", "2a", 0, 0.8943, 0.9075]], "relaxed_in": "r²SCAN+rVV10", "starting_structure": "a calculated one from the Open Quantum Materials Database"}, "values": {"conductivity_W_per_m_K": 2.3, "conductivity_by_axis_W_per_m_K": {"a": 4.3, "b": 0.79, "c": 1.9}, "isotopically_pure_conductivity_W_per_m_K": 2.4, "conductivity_in_100_nm_grains_W_per_m_K": 1.8, "conductivity_by_axis_within_one_100_nm_grain_W_per_m_K": {"a": 3.5, "b": 0.52, "c": 1.5}, "frequency_below_which_heat_is_carried_in_100_nm_grains_cm-1": {"50%": 51, "90%": 111}, "percent_of_heat_by_the_lowest_three_branches_in_100_nm_grains": 43, "lattice_thermal_diffusivity_mm2_per_s": 1.5, "isochoric_heat_capacity_MJ_per_m3_K": 1.58, "heat_carriers": {"median_free_path_nm": 15, "median_speed_km_per_s": 1.5, "median_lifetime_ps": 10, "percent_of_heat_capacity_that_carries_half_the_heat": 3.0}, "heat_carriers_along_the_best_direction": {"median_speed_km_per_s": 1.3, "median_lifetime_ps": 9.3, "percent_of_heat_capacity_that_carries_half_the_heat": 3.1}, "heat_carriers_along_the_worst_direction": {"median_speed_km_per_s": 1.3, "median_lifetime_ps": 28, "percent_of_heat_capacity_that_carries_half_the_heat": 0.15}, "frequency_below_which_heat_is_carried_cm-1": {"50%": 44, "90%": 101}, "percent_of_heat_by_frequency_cm-1": {"0 to 20": 18, "20 to 40": 27, "40 to 60": 24, "60 to 80": 14, "80 to 100": 7, "100 to 120": 3, "120 to 140": 0, "140 to 160": 2, "160 to 180": 3, "over 180": 2}, "percent_of_heat_by_branch": {"1": 19, "2": 16, "3": 17, "4": 6, "5": 8, "6": 8, "7 to 24": 26}, "modes_that_carry_the_most_heat": [{"branch": 3, "at": "q = (1/17, 0, 0)", "equivalent_wavevectors": 2, "frequency_cm-1": 18, "speed_km_per_s": 3.6, "lifetime_ps": 62, "percent_of_heat": 2.1}, {"branch": 3, "at": "q = (0, 0, 1/15)", "equivalent_wavevectors": 2, "frequency_cm-1": 12, "speed_km_per_s": 2.5, "lifetime_ps": 120, "percent_of_heat": 1.8}, {"branch": 3, "at": "q = (1/17, 1/5, 1/15)", "equivalent_wavevectors": 8, "frequency_cm-1": 30, "speed_km_per_s": 3.1, "lifetime_ps": 21, "percent_of_heat": 1.7}, {"branch": 3, "at": "q = (1/17, 1/5, 0)", "equivalent_wavevectors": 4, "frequency_cm-1": 24, "speed_km_per_s": 3.0, "lifetime_ps": 28, "percent_of_heat": 1.3}, {"branch": 3, "at": "q = (1/17, 0, 1/15)", "equivalent_wavevectors": 4, "frequency_cm-1": 26, "speed_km_per_s": 3.6, "lifetime_ps": 22, "percent_of_heat": 1.3}, {"branch": 2, "at": "q = (1/17, 0, 0)", "equivalent_wavevectors": 2, "frequency_cm-1": 12, "speed_km_per_s": 2.4, "lifetime_ps": 83, "percent_of_heat": 1.2}, {"branch": 1, "at": "q = (1/17, 1/5, 1/15)", "equivalent_wavevectors": 8, "frequency_cm-1": 14, "speed_km_per_s": 1.9, "lifetime_ps": 38, "percent_of_heat": 1.1}, {"branch": 3, "at": "q = (0, 1/5, 0)", "equivalent_wavevectors": 2, "frequency_cm-1": 17, "speed_km_per_s": 2.7, "lifetime_ps": 45, "percent_of_heat": 1.1}], "heat_capacity_weighted_anharmonic_linewidth_percent_of_frequency": 1.4, "cubic_forces_at_classical_thermal_displacements_percent_of_harmonic": 21, "four_phonon_percent_of_heat_carrying_phonons_scattering": 14, "tunnelling_percent_of_conductivity": 3}, "ground_state": {"method": "r²SCAN+rVV10", "program": "dft", "energy_above_hull_meV_per_atom": 23, "magnetic_order": "none"}, "notes_on_the_results": {"notes": ["The conductivity would be 19% higher without four-phonon scattering, and 6% lower in the relaxation-time approximation.", "Our own correction for the longest sound waves, which phono3py's mesh samples poorly, gives 8% of the conductivity.", "The grains' walls are taken to scatter every phonon. The conductivity in grains includes 0.08 W/(m K) of tunnelling, which was calculated again with the walls' scattering added to the modes' widths. The values by axis within one grain include tunnelling.", "Tunnelling isn't calculated again for the mean values without four-phonon scattering and with one isotope of each element, but is held at 0.07 W/(m K).", "By the fitted force constants, the lowest optical mode at Γ is 36 cm⁻¹, moving the atoms mostly along a, with 43% of its kinetic energy on Se (28% on Se1 and 15% on Se2), 29% on Ge and 28% on Sn; and the lowest mode of the waves that double the cell, at q = (0, 1/2, 0), is 23 cm⁻¹, moving the atoms mostly along a, with 62% of its kinetic energy on Sn and 38% on Se (38% on Se2). Under 40 cm⁻¹ the fit can be off by tens of cm⁻¹, and can hide a weak instability. A mode can be low because its atoms are heavy, so these shares needn't show which atom is held most loosely.", "A separate calculation of its harmonic spectrum, by frozen waves, found no imaginary mode at its own wavevectors.", "The remaining notes are on the crystal's structure and ground state.", "At its size, the gap in r²SCAN+rVV10 is typically 20 to 40% too narrow, by our tests, and can be under half the real one."]}, "run_times": {"this_property": ["Drawing of randomly displaced supercells: 2 s on 4 vCPUs (Intel Xeon).", "r²SCAN+rVV10 single point, 180 runs: from 8 s (24 atoms, 24 k-points) to 63 s (40 atoms, 24 k-points) on 16 vCPUs, summing to 74 min.", "r²SCAN+rVV10 single point, 2 runs (24 atoms, 12 k-points): 37 to 42 s each on 4 vCPUs (Intel Xeon).", "r²SCAN DFPT permittivity and Born charges with their ground state (8 atoms, 120 k-points, 360-point k-mesh for the density and further k-points of its own for the field's response): 2.6 min on 16 vCPUs (Intel Xeon).", "phono3py and FourPhonon, phonon Boltzmann transport with three-phonon scattering and randomly sampled four-phonon processes, after a fit of force constants to given forces (8 atoms, 1,275 three-phonon q-points): 3.0 min on 16 vCPUs (Intel Xeon).", "Together these used 21 vCPU-hours."]}}